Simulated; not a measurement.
{"formula": "Co5RhIr4", "space_group": "P-1", "property": "Bader charges", "method": {"name": "r²SCAN, with Bader's analysis of the density", "program": "our DFT code", "known_error": "In our tests on over 100 crystals, our DFT code's and VASP's mean charges of an element differed by 0.01 e in the median, and by about 0.3 e at most, in perchlorates, where our DFT code's match a calculation with all the electrons."}, "notes": ["A Bader charge is not an oxidation state: in a salt it's usually smaller, and in an alloy it also counts how the atoms share the space.", "Our own script averages the atoms' charges, and gives any maximum of the density on a bond between two like atoms of a non-metal or metalloid to those atoms.", "Electrons between the atoms, as in an electride, count as an atom's unless the density has a maximum there.", "The values leave out spin–orbit coupling.", "The remaining notes are on the crystal's structure and ground state.", "r²SCAN puts the magnetic metals Cr, Fe and Co too low in energy beside many of their compounds, so one that has been made can seem unstable, most of all where that element is among its competing phases.", "r²SCAN can give a metal moments that are too large, or that the real one lacks, and can choose the wrong order."], "caution": "The crystal's structure or ground state is in some doubt; see the notes after the results.", "values": {"mean_charges_e": {"Co": 0.47, "Rh": -0.27, "Ir": -0.52}, "mean_basin_volumes_Å3": {"Co": 9.6, "Rh": 14.3, "Ir": 16.0}}, "structure": {"cell": {"a": 4.412, "b": 5.166, "c": 6.011, "alpha": 76.55, "beta": 74.17, "gamma": 77.29}, "sites": [["Co", "1a", 0, 0, 0], ["Co", "2i", 0.199, 0.8007, 0.5981], ["Co", "2i", 0.3987, 0.6017, 0.2018], ["Rh", "1c", 0, 0.5, 0], ["Ir", "2i", 0.2, 0.3, 0.5994], ["Ir", "2i", 0.4025, 0.1013, 0.1988]], "relaxed_in": "r²SCAN", "starting_structure": "a calculated one from the Alexandria database"}, "ground_state": {"method": "r²SCAN", "program": "our DFT code", "energy_above_hull_meV_per_atom": 73, "magnetic_order": "antiferromagnetic"}, "notes_on_the_results": {"notes": ["The remaining notes are on the crystal's structure and ground state.", "Against the structure on which the magnetic orders were first compared, the lowest one's relaxation strains the crystal by up to 3.3%."]}, "run_times": {"this_property": ["Our DFT code, r²SCAN single point with Bader charges (20 atoms, 384 k-points, spin-polarised): 6.9 min on 16 vCPUs (AMD EPYC)."]}}